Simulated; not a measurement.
{"formula": "V6RuIr", "space_group": "Amm2", "property": "optical response and colour of a metal", "method": {"name": "r²SCAN", "program": "dft", "known_error": "In our tests on 21 metals, its reflectance near 633 nm missed the measured one by 4 percentage points in the median, but by 19 to 28 in copper, TiN and AuAl₂, and in an earlier test by 38 in VN."}, "notes": ["The spectrum is that of independent particles, without local fields or spin–orbit coupling. The free electrons' damping isn't calculated, but taken as 0.1 eV. The transitions between bands are smeared by 0.1 eV, and their lifetimes, which would smooth peaks and dips, are left out.", "A reflectance is a flat surface's at normal incidence, and the colour is that of its mirror reflection in daylight. They and ε are means over polarisations. The film is free-standing and has that mean ε, and the sunlight is AM1.5G. The sphere is far smaller than the wavelength, and a value for a range is a mean over photon energy. The dip is the lowest clear local minimum from 390 to 750 nm, and its place is only rough.", "The lowest plasmon is taken as the first energy at which ε₁ rises through zero with an ε₂ under 2, or under 5 if that zero is sharp. The strongest peak of energy loss can lie far higher. Over 8 eV ε₁ often grazes zero, so the plasmon can be many eV wide, and another zero could have counted. Its energy hasn't been tested against measurement."], "values": {"unscreened_plasma_energy_of_free_electrons_eV": 4.7, "least_unscreened_plasma_energy_over_polarisations_eV": 4.39, "polarisation_of_plasmon_and_onset": "along a", "lowest_plasmon_eV": 11.12, "interband_onset_eV": null, "reflectance_percent": {"450 nm": 58, "550 nm": 61, "633 nm": 63, "650 nm": 64}, "permittivity_at_633_nm": {"ε1": -2.4, "ε2": 35}, "dip_in_reflectance": {"wavelength_nm": 480, "reflectance_percent": 58}, "interband_ε2": {"0.5 eV": 70, "0.75 eV": 78, "1 eV": 61, "1.25 eV": 52, "1.5 eV": 43, "2 eV": 34, "3 eV": 27, "5 eV": 11}, "plasmonic_quality_−ε1/ε2_at_633_nm": 0.07, "colour_CIELAB": {"L*": 82, "a*": 2, "b*": 3, "C*": 3}, "sunlight_absorbed_by_an_opaque_piece_percent": 35, "daylight_through_a_10_nm_film_percent": 14, "width_of_hyperbolic_range_eV": 0.0, "absorption_of_a_small_sphere_in_water_um2_per_um3": {"400 to 700 nm": 9.0, "700 to 1350 nm": 3.0}, "mean_interband_ε2_from_800_to_2500_nm": 61}, "structure": {"cell": {"a": 4.202, "b": 5.976, "c": 8.427}, "sites": [["V", "2a", 0, 0, 0], ["V", "2b", 0.5, 0, 0.2467], ["V", "4d", 0, 0.2419, 0.2479], ["V", "4e", 0.5, 0.2458, 0.9993], ["Ru", "2a", 0, 0, 0.499], ["Ir", "2b", 0.5, 0, 0.7503]], "relaxed_in": "r²SCAN", "starting_structure": "a calculated one from the Alexandria database"}, "ground_state": {"method": "r²SCAN", "program": "dft", "energy_above_hull_meV_per_atom": 40, "magnetic_order": "none"}, "notes_on_the_results": {"notes": ["The free electrons' plasma energy is 4.70 eV (5.0 along a, 4.7 along b and 4.4 along c). The plasmon is given for light polarised along a, where the crystal conducts best. That polarisation's ε₁ first rises through zero at 1.67 eV, but with an ε₂ of 35 that is too damped to count as a plasmon. The lowest zero that is sharp, or has little loss, is the plasmon at 11.12 eV.", "For light polarised along a, the ε₂ of the transitions between bands is already over 1 at 0.3 eV, the lowest energy that is looked at, so no onset is given. A clear window, in which it stays under 1 just above the plasmon, is looked for only where the plasmon lies under 5 eV.", "At 633 nm, by axis, ε is 0.50 + 38i along a, −4.3 + 29i along b and −3.5 + 38i along c. Depending on the polarisation, it reflects 63% along a, 62% along b and 65% along c, a contrast of 3 points.", "The absorption of a small sphere of it in water has no strong, clear peak between 0.5 and 5 eV, but rises to 40 μm² per μm³ by 5 eV. The sphere's plasmon needs ε₁ near −3.5 and a small ε₂.", "From 0.53 eV to 1.97 eV, ε₁ is negative for one polarisation and positive for another, and that is the widest of several such stretches. But to count as hyperbolic it has to be larger in size than ε₂ in both, and no such range is 0.05 eV wide. Within that stretch it comes nearest at 0.72 eV, where ε is −17 + 93i along a, 5.3 + 79i along b and 16 + 83i along c."]}, "run_times": {"this_property": ["r²SCAN single point with independent-particle optics (8 atoms, 576 k-points, 288-point k-mesh for the optics, 132 bands, k·p interpolation between the k-points): 1.8 min on 4 vCPUs (AMD EPYC)."]}}